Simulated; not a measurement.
{"material": "Y₀.₅Bi₀.₅Al₀.₅Lu₀.₅O₃/AgNbO₃ on Y₀.₅Bi₀.₅Al₀.₅Lu₀.₅O₃(001)", "family": "junctions of perovskite oxides", "design": {"substrate": "Y0.5Bi0.5Al0.5Lu0.5O3", "face": "001", "first": "Y0.5Bi0.5Al0.5Lu0.5O3", "second": "AgNbO3"}, "junction": "Y₀.₅Bi₀.₅Al₀.₅Lu₀.₅O₃/AgNbO₃ on Y₀.₅Bi₀.₅Al₀.₅Lu₀.₅O₃(001)", "structure": "perovskite", "substrate": "Y₀.₅Bi₀.₅Al₀.₅Lu₀.₅O₃", "face": "(001)", "method": {"program": "dft", "version": "0.2.0 for most permittivities and relaxations of superlattices", "settings": "PAW at 520 eV. Each layer is relaxed in r²SCAN as a strained bulk crystal. Its band edges are those of a dielectric-dependent hybrid, which is PBE0 with its share of exact exchange set once to the inverse of the layer's electronic permittivity in r²SCAN. r²SCAN adds the shifts from a finer k-mesh and from spin–orbit coupling. The potentials at the atoms of an r²SCAN superlattice line up the two layers, whose middles are held while the interfaces relax, and the barriers are the mean of its two interfaces'."}, "check_against_measurements": {"summary": "The barrier for holes was compared with five measured junctions (Schafranek et al., 2011; Treske et al., 2015; Baniecki et al., 2017; Kim et al., 2019; Hoffmann et al., 2026), which are too few for a verdict. Two of the five are photoemission values that their authors think 0.3 and 0.4 eV too small, and two more junctions were left out since laboratories disagree. Its mean error was 0.58 eV in a value, more than the measured values' mean size of 0.34 eV, and 0.43 eV in a change between two junctions, which beats predicting no change (0.73 eV) only through one of the five. Two barriers calculated as 1.1 eV were measured as 0.16 and 0.30 eV, and one calculated as −0.54 eV as 0.15 eV. HSE06, which hadn't been chosen beforehand, did better on the same five, with 0.37 eV in a value and 0.16 eV in a change. The barrier for electrons did worse than predicting no change, with a mean error of 1.2 eV on six junctions, whose values were derived from valence offsets and gaps, or from tunnelling fits that their authors call underestimates (Kim et al., 2017 and 2019; Cho et al., 2021). Alloys and the gaps are unchecked.", "properties": {"barrier for holes": {"bar": "missed, with too few cases, an error in a change of 0.43 eV, against a bar of 0.35 and 0.73 for predicting no change, and an error in a value of 0.58 eV, against a bar of 0.17", "least_change_taken_as_resolved": "0.75 eV"}}, "failed": {"barrier for electrons": "an error in a change of 0.83 eV, against a bar of 0.13 and 0.27 for predicting no change"}}, "warnings": "An alloy is one small ordered cell, the interfaces are undoped, and the atoms don't vibrate. Whether a layer could be grown, or would relax its strain, separate or take another structure, is untested. Each bulk layer keeps a centre of inversion, so a ferroelectric is calculated unpolarised. The superlattice's free planes can polarise. In five junctions with a titanate, barring their moves in the plane changed the r²SCAN line-up by up to 0.05 eV. Relaxed in the DFT code's r²SCAN, eleven alloys' lattice constants lay from 0.1% below to 0.8% above the interpolated ones, so an alloy's strains can be out by that much. Two B cations in equal amounts are in rock-salt order, whose gap may be far from a random alloy's. The layers share an AO plane at one interface and a BO₂ plane at the other, and the barriers are the mean of the two. Those planes leave no charge even where the cations' valences differ, so any electron gas is left out.", "definitions": "The barrier for electrons is the second layer's conduction edge less the first's, and that for holes is the first's valence edge less the second's. Of the four methods, the last is the result, and the only one that the check against measurements speaks of. The substrate only sets the lattice in the plane. Strain is positive under tension, against a lattice that in an alloy is interpolated linearly between calculated ones.", "barriers_from_the_first_layer_into_the_second_eV": {"r²SCAN": {"electrons": -2.49, "holes": 0.42}, "HSE06": {"electrons": -2.459, "holes": 0.713}, "dielectric-dependent hybrid": {"electrons": -2.597, "holes": 0.267}, "that hybrid with spin–orbit coupling": {"electrons": -1.933, "holes": 0.206}}, "calculated_alignment": "staggered (type II)", "layers": [{"material": "Y₀.₅Bi₀.₅Al₀.₅Lu₀.₅O₃", "is_an_ordered_model_of_an_alloy": true, "strains_along_the_cell_vectors_in_the_plane_percent": [0.0, 0.0], "principal_strains_in_the_plane_percent": [-0.0, -0.0], "strain_along_the_growth_percent": 0.26, "mean_bonds_A": {"Al–O": 1.936, "Lu–O": 2.195}, "mean_B_O_B_angles_degrees": {"in the plane": 144.8, "across the plane": 143.3}, "electronic_permittivity_r2scan": 4.91, "share_of_exact_exchange": 0.203, "orbitals_of_the_edges_r2scan": {"valence": {"O 2p": 0.784, "Lu 4f": 0.016, "Y 4d": 0.018, "Bi 6s": 0.163, "Bi 6p": 0.012}, "conduction": {"O 2s": 0.087, "O 2p": 0.162, "Al 3p": 0.025, "Lu 6s": 0.013, "Lu 5d": 0.112, "Y 5s": 0.01, "Y 4d": 0.102, "Bi 6p": 0.478}}, "gap_eV": {"r²SCAN": 3.615, "HSE06": 4.303, "dielectric-dependent hybrid": 4.664, "that hybrid with spin–orbit coupling": 3.995}, "structure_before_relaxing_A": {"symbols": ["O", "O", "O", "O", "O", "O", "O", "O", "O", "O", "O", "O", "Al", "Lu", "Lu", "Al", "Y", "Bi", "Y", "Bi"], "cell": [[5.557, 0.0, 0.0], [0.0, 5.557, 0.0], [0.0, 0.0, 7.859]], "positions": [[1.250325, 1.528175, -0.19647], [4.028825, 1.250325, 0.19647], [1.528175, 4.306675, -0.19647], [4.306675, 4.028825, 0.19647], [0.277858, 0.0, 1.96475], [2.500642, 2.7785, 1.96475], [1.250325, 1.528175, 4.12597], [4.028825, 1.250325, 3.73303], [1.528175, 4.306675, 4.12597], [4.306675, 4.028825, 3.73303], [-0.277858, 0.0, 5.89425], [3.056358, 2.7785, 5.89425], [0.0, 0.0, 0.0], [2.7785, 2.7785, 0.0], [0.0, 0.0, 3.9295], [2.7785, 2.7785, 3.9295], [2.7785, 0.0, 1.96475], [0.0, 2.7785, 1.96475], [2.7785, 0.0, 5.89425], [0.0, 2.7785, 5.89425]]}, "structure_after_relaxing_A": {"symbols": ["O", "O", "O", "O", "O", "O", "O", "O", "O", "O", "O", "O", "Al", "Lu", "Lu", "Al", "Y", "Bi", "Y", "Bi"], "cell": [[5.557, 0.0, 0.0], [0.0, 5.557, 0.0], [0.115688, 0.140839, 7.8792]], "positions": [[1.127616, 1.701773, 7.41026], [3.985499, 1.026552, 0.491395], [1.687189, 4.671287, 7.387805], [4.545073, 3.996066, 0.46894], [0.690044, 0.149547, 1.828511], [2.233025, 3.063026, 2.103631], [1.307735, 1.802007, 4.429322], [3.766979, 1.200123, 3.531003], [1.90571, 4.497717, 4.348197], [4.364953, 3.895832, 3.449878], [4.982645, -0.008707, 6.050689], [3.439663, 2.634814, 5.775569], [-0.0, 0.0, -0.0], [2.7785, 2.7785, 0.0], [0.057844, 0.07042, 3.9396], [2.836344, 2.84892, 3.9396], [2.878228, -0.250382, 2.030867], [-0.058533, 2.600256, 1.947162], [2.794461, 0.391221, 5.848334], [0.174221, 3.097583, 5.932039]]}}, {"material": "AgNbO₃", "is_an_ordered_model_of_an_alloy": false, "strains_along_the_cell_vectors_in_the_plane_percent": [0.04, 0.04], "principal_strains_in_the_plane_percent": [0.04, 0.04], "strain_along_the_growth_percent": 0.1, "mean_bonds_A": {"Nb–O": 1.994}, "mean_B_O_B_angles_degrees": {"in the plane": 159.9, "across the plane": 161.9}, "electronic_permittivity_r2scan": 7.18, "share_of_exact_exchange": 0.139, "orbitals_of_the_edges_r2scan": {"valence": {"O 2p": 0.429, "Ag 4d": 0.57}, "conduction": {"Nb 4d": 0.999}}, "gap_eV": {"r²SCAN": 1.545, "HSE06": 2.557, "dielectric-dependent hybrid": 2.334, "that hybrid with spin–orbit coupling": 2.268}, "structure_before_relaxing_A": {"symbols": ["O", "O", "O", "O", "O", "O", "O", "O", "O", "O", "O", "O", "Nb", "Nb", "Nb", "Nb", "Ag", "Ag", "Ag", "Ag"], "cell": [[5.557, 0.0, 0.0], [0.0, 5.557, 0.0], [0.0, 0.0, 7.854303]], "positions": [[1.250325, 1.528175, -0.196356], [4.028825, 1.250325, 0.196356], [1.528175, 4.306675, -0.196356], [4.306675, 4.028825, 0.196356], [0.277852, 0.0, 1.963576], [2.500648, 2.7785, 1.963576], [1.250325, 1.528175, 4.123508], [4.028825, 1.250325, 3.730795], [1.528175, 4.306675, 4.123508], [4.306675, 4.028825, 3.730795], [-0.277852, 0.0, 5.890728], [3.056352, 2.7785, 5.890728], [0.0, 0.0, 0.0], [2.7785, 2.7785, 0.0], [0.0, 0.0, 3.927152], [2.7785, 2.7785, 3.927152], [2.7785, 0.0, 1.963576], [0.0, 2.7785, 1.963576], [2.7785, 0.0, 5.890728], [0.0, 2.7785, 5.890728]]}, "structure_after_relaxing_A": {"symbols": ["O", "O", "O", "O", "O", "O", "O", "O", "O", "O", "O", "O", "Nb", "Nb", "Nb", "Nb", "Ag", "Ag", "Ag", "Ag"], "cell": [[5.557, 0.0, 0.0], [0.0, 5.557, 0.0], [0.0, 0.0, 7.863837]], "positions": [[1.195662, 1.579613, 7.645014], [3.974162, 1.198887, 0.218824], [1.582838, 4.358113, 7.645014], [4.361338, 3.977387, 0.218824], [0.308218, 0.052879, 1.965959], [2.470282, 2.831379, 1.965959], [1.195662, 1.579613, 4.150742], [3.974162, 1.198887, 3.713095], [1.582838, 4.358113, 4.150742], [4.361338, 3.977387, 3.713095], [5.248782, -0.052879, 5.897878], [3.086718, 2.725621, 5.897878], [0.0, -0.0, -0.0], [2.7785, 2.7785, -0.0], [0.0, -0.0, 3.931919], [2.7785, 2.7785, 3.931919], [2.780586, -0.045732, 1.965959], [-0.002086, 2.732768, 1.965959], [2.776414, 0.045732, 5.897878], [0.002086, 2.824232, 5.897878]]}}], "superlattice": {"thicknesses_A": {"AgNbO₃": 21.6, "Y₀.₅Bi₀.₅Al₀.₅Lu₀.₅O₃": 25.6}, "atoms_held": [1, 3, 6, 8, 11, 14, 17, 20, 23, 26, 29, 31, 34, 36, 39, 42, 45, 48, 51, 53, 56, 59, 63, 66, 70, 73, 76, 79, 82, 85, 89, 92, 95, 98, 102, 105, 108, 111, 115, 118], "structure_before_relaxing_A": {"symbols": ["O", "O", "O", "O", "O", "O", "O", "O", "O", "O", "O", "O", "O", "O", "O", "O", "O", "O", "O", "O", "O", "O", "O", "O", "O", "O", "O", "O", "O", "O", "O", "O", "O", "Nb", "Nb", "Nb", "Nb", "Nb", "Nb", "Nb", "Nb", "Nb", "Nb", "Nb", "Ag", "Ag", "Ag", "Ag", "Ag", "Ag", "Ag", "Ag", "Ag", "Ag", "Ag", "O", "O", "O", "O", "O", "O", "O", "O", "O", "O", "O", "O", "O", "O", "O", "O", "O", "O", "O", "O", "O", "O", "O", "O", "O", "O", "O", "O", "O", "O", "O", "O", "O", "O", "O", "O", "O", "O", "O", "Al", "Al", "Al", "Lu", "Lu", "Lu", "Lu", "Lu", "Lu", "Lu", "Al", "Al", "Al", "Y", "Y", "Y", "Bi", "Bi", "Bi", "Y", "Y", "Y", "Y", "Bi", "Bi", "Bi"], "cell": [[5.557, 0.0, 0.0], [0.0, 5.557, 0.0], [0.375986, 0.457727, 47.232952]], "positions": [[1.571648, 2.03734, 47.014129], [1.195662, 1.579613, 7.645014], [1.195662, 1.579613, 15.508851], [3.974162, 1.198887, 8.082661], [3.974162, 1.198887, 15.946498], [1.958824, 4.81584, 47.014129], [1.582838, 4.358113, 7.645014], [1.582838, 4.358113, 15.508851], [4.361338, 3.977387, 8.082661], [4.361338, 3.977387, 15.946498], [0.308218, 0.052879, 1.965959], [0.308218, 5.609879, 9.829796], [0.308218, 5.609879, 17.693633], [2.470282, 2.831379, 1.965959], [2.470282, 2.831379, 9.829796], [2.470282, 2.831379, 17.693633], [1.195662, 1.579613, 4.150742], [1.195662, 1.579613, 12.014579], [1.195662, 1.579613, 19.878416], [3.974162, 1.198887, 3.713095], [3.974162, 1.198887, 11.576932], [3.974162, 1.198887, 19.440769], [1.582838, 4.358113, 4.150742], [1.582838, 4.358113, 12.014579], [1.582838, 4.358113, 19.878416], [4.361338, 3.977387, 3.713095], [4.361338, 3.977387, 11.576932], [4.361338, 3.977387, 19.440769], [5.248782, 5.504121, 5.897878], [5.248782, 5.504121, 13.761715], [3.086718, 2.725621, 5.897878], [3.086718, 2.725621, 13.761715], [3.086718, 2.725621, 21.625552], [0.0, 0.0, -0.0], [5.557, 5.557, 7.863837], [5.557, 5.557, 15.727674], [2.7785, 2.7785, 7.863837], [2.7785, 2.7785, 15.727674], [5.557, 5.557, 3.931919], [5.557, 5.557, 11.795756], [5.557, 5.557, 19.659593], [2.7785, 2.7785, 3.931919], [2.7785, 2.7785, 11.795756], [2.7785, 2.7785, 19.659593], [2.780586, 5.511268, 1.965959], [2.780586, 5.511268, 9.829796], [2.780586, 5.511268, 17.693633], [5.554914, 2.732768, 1.965959], [5.554914, 2.732768, 9.829796], [5.554914, 2.732768, 17.693633], [2.776414, 5.602732, 5.897878], [2.776414, 5.602732, 13.761715], [5.559086, 2.824232, 5.897878], [5.559086, 2.824232, 13.761715], [5.559086, 2.824232, 21.625552], [1.04085, 1.596144, 23.126412], [1.156538, 1.736983, 31.005612], [1.272226, 1.877822, 38.884812], [4.014421, 1.061762, 24.086747], [4.130109, 1.202601, 31.965947], [4.245797, 1.34344, 39.845147], [3.985499, 1.026552, 0.491395], [1.600423, 4.565658, 23.103957], [1.716111, 4.706497, 30.983157], [1.831799, 4.847336, 38.862357], [4.573995, 4.031276, 24.064292], [4.689683, 4.172115, 31.943492], [4.805371, 4.312954, 39.822692], [4.545073, 3.996066, 0.46894], [0.718966, 5.741757, 25.423863], [0.834654, 0.325596, 33.303063], [0.950342, 0.466435, 41.182263], [2.261947, 3.098236, 25.698983], [2.377635, 3.239075, 33.578183], [2.493323, 3.379914, 41.457383], [1.336657, 1.837217, 28.024674], [1.452345, 1.978056, 35.903874], [1.568033, 2.118895, 43.783074], [3.795901, 1.235333, 27.126355], [3.911589, 1.376172, 35.005555], [4.027277, 1.517011, 42.884755], [1.934632, 4.532927, 27.943549], [2.05032, 4.673766, 35.822749], [2.166008, 4.814605, 43.701949], [4.393875, 3.931042, 27.04523], [4.509563, 4.071881, 34.92443], [4.625251, 4.21272, 42.80363], [4.895879, 5.442664, 21.766841], [5.011567, 5.583503, 29.646041], [5.127255, 5.724342, 37.525241], [5.242943, 5.865181, 45.404441], [3.468585, 2.670024, 29.370921], [3.584273, 2.810863, 37.250121], [3.699961, 2.951702, 45.129321], [5.585922, 5.59221, 23.595352], [5.70161, 5.733049, 31.474552], [5.817298, 5.873888, 39.353752], [2.807422, 2.81371, 23.595352], [2.92311, 2.954549, 31.474552], [3.038798, 3.095388, 39.353752], [2.7785, 2.7785, -0.0], [5.643766, 5.66263, 27.534952], [5.759454, 5.803469, 35.414152], [5.875142, 5.944308, 43.293352], [2.865266, 2.88413, 27.534952], [2.980954, 3.024969, 35.414152], [3.096642, 3.165808, 43.293352], [2.90715, 5.341828, 25.626219], [3.022838, 5.482667, 33.505419], [3.138526, 5.623506, 41.384619], [5.527389, 2.635466, 25.542514], [5.643077, 2.776305, 33.421714], [5.758765, 2.917144, 41.300914], [2.707695, 0.285592, 21.564486], [2.823383, 0.426431, 29.443686], [2.939071, 0.56727, 37.322886], [3.054759, 0.708109, 45.202086], [5.760143, 3.132793, 29.527391], [0.318831, 3.273632, 37.406591], [0.434519, 3.414471, 45.285791]]}, "structure_after_relaxing_A": {"symbols": ["O", "O", "O", "O", "O", "O", "O", "O", "O", "O", "O", "O", "O", "O", "O", "O", "O", "O", "O", "O", "O", "O", "O", "O", "O", "O", "O", "O", "O", "O", "O", "O", "O", "Nb", "Nb", "Nb", "Nb", "Nb", "Nb", "Nb", "Nb", "Nb", "Nb", "Nb", "Ag", "Ag", "Ag", "Ag", "Ag", "Ag", "Ag", "Ag", "Ag", "Ag", "Ag", "O", "O", "O", "O", "O", "O", "O", "O", "O", "O", "O", "O", "O", "O", "O", "O", "O", "O", "O", "O", "O", "O", "O", "O", "O", "O", "O", "O", "O", "O", "O", "O", "O", "O", "O", "O", "O", "O", "O", "Al", "Al", "Al", "Lu", "Lu", "Lu", "Lu", "Lu", "Lu", "Lu", "Al", "Al", "Al", "Y", "Y", "Y", "Bi", "Bi", "Bi", "Y", "Y", "Y", "Y", "Bi", "Bi", "Bi"], "cell": [[5.557, 0.0, 0.0], [0.0, 5.557, 0.0], [0.375986, 0.457727, 47.232952]], "positions": [[1.439843, 1.902692, 46.654976], [1.195662, 1.579613, 7.645014], [1.175957, 1.57338, 15.468838], [3.974162, 1.198887, 8.082661], [3.971566, 1.20843, 15.956565], [1.933829, 4.892468, 46.593523], [1.582838, 4.358113, 7.645014], [1.579335, 4.347531, 15.499127], [4.361338, 3.977387, 8.082661], [4.326563, 3.981087, 15.976979], [0.354715, 0.083364, 1.955046], [0.308218, 5.609879, 9.829796], [0.318286, 5.628614, 17.692981], [2.352889, 2.97456, 2.122291], [2.470282, 2.831379, 9.829796], [2.376791, 2.786934, 17.695182], [1.173632, 1.566494, 4.229262], [1.195662, 1.579613, 12.014579], [1.212573, 1.476858, 20.032674], [3.96249, 1.17237, 3.682055], [3.974162, 1.198887, 11.576932], [3.866324, 1.066901, 19.418908], [1.596535, 4.387632, 4.250365], [1.582838, 4.358113, 12.014579], [1.690084, 4.417966, 20.055424], [4.40412, 3.947882, 3.726332], [4.361338, 3.977387, 11.576932], [4.413044, 3.890711, 19.305471], [5.204421, 5.516855, 5.91064], [5.248782, 5.504121, 13.761715], [3.104098, 2.747307, 5.923457], [3.086718, 2.725621, 13.761715], [3.236694, 2.574359, 21.458134], [-0.070857, -0.063465, 0.066535], [5.557, 5.557, 7.863837], [5.56398, 5.392961, 15.757481], [2.7785, 2.7785, 7.863837], [2.734873, 2.617776, 15.697062], [5.585522, 5.376903, 3.994888], [5.557, 5.557, 11.795756], [5.46711, 5.671576, 19.724073], [2.739365, 2.594651, 3.948402], [2.7785, 2.7785, 11.795756], [2.809513, 2.941127, 19.607913], [2.778392, 5.403535, 1.991672], [2.780586, 5.511268, 9.829796], [2.728911, 5.484175, 17.639294], [5.503978, 2.569912, 2.013923], [5.554914, 2.732768, 9.829796], [5.546294, 2.642825, 17.670592], [2.793526, 5.579198, 5.939113], [2.776414, 5.602732, 13.761715], [5.520555, 2.778181, 5.932807], [5.559086, 2.824232, 13.761715], [5.584951, 3.002586, 21.821168], [1.159696, 1.531964, 23.117108], [1.156538, 1.736983, 31.005612], [1.281891, 1.868299, 38.86613], [4.044747, 1.063092, 23.929271], [4.130109, 1.202601, 31.965947], [4.256699, 1.342575, 39.827174], [3.796132, 0.830063, 0.146117], [1.696919, 4.642033, 23.231001], [1.716111, 4.706497, 30.983157], [1.829187, 4.831392, 38.836925], [4.56823, 4.127619, 24.108503], [4.689683, 4.172115, 31.943492], [4.801505, 4.312876, 39.807125], [4.707565, 3.693483, 0.178135], [0.723524, 5.774574, 25.461841], [0.834654, 0.325596, 33.303063], [0.969855, 0.443914, 41.119613], [2.271446, 3.121484, 25.69208], [2.377635, 3.239075, 33.578183], [2.510633, 3.369584, 41.425714], [1.350533, 1.85334, 28.027024], [1.452345, 1.978056, 35.903874], [1.59899, 2.078127, 43.709803], [3.806558, 1.260707, 27.083743], [3.911589, 1.376172, 35.005555], [4.058724, 1.510951, 42.848299], [1.938114, 4.540528, 27.949949], [2.05032, 4.673766, 35.822749], [2.186537, 4.808327, 43.626848], [4.412383, 3.947395, 27.042772], [4.509563, 4.071881, 34.92443], [4.654065, 4.185144, 42.775072], [4.993279, 5.393387, 21.565003], [5.008726, 5.587524, 29.648506], [5.127255, 5.724342, 37.525241], [5.247663, 5.76711, 45.267919], [3.479955, 2.672302, 29.367308], [3.584273, 2.810863, 37.250121], [3.691869, 2.953174, 45.097404], [5.680037, 5.625127, 23.672524], [5.70161, 5.733049, 31.474552], [5.822002, 5.867176, 39.323809], [2.805842, 2.850025, 23.582328], [2.92311, 2.954549, 31.474552], [3.041288, 3.089056, 39.334468], [2.74997, 2.780283, 0.047329], [5.649029, 5.694876, 27.540579], [5.759454, 5.803469, 35.414152], [5.914585, 5.934751, 43.191873], [2.87681, 2.901153, 27.529844], [2.980954, 3.024969, 35.414152], [3.094007, 3.157127, 43.251069], [2.929879, 5.370197, 25.562609], [3.022838, 5.482667, 33.505419], [3.1549, 5.610859, 41.355326], [5.545676, 2.708553, 25.525203], [5.643077, 2.776305, 33.421714], [5.765994, 2.908267, 41.260158], [2.678332, 0.344081, 21.726356], [2.82145, 0.431545, 29.442836], [2.939071, 0.56727, 37.322886], [3.05388, 0.728374, 45.128136], [5.769027, 3.149074, 29.522818], [0.318831, 3.273632, 37.406591], [0.357996, 3.416064, 45.20472]]}}, "run_times": ["r²SCAN relaxation of a strained layer in the DFT code, 4 runs (20 atoms): 28 to 242 s each on 16 vCPUs (AMD EPYC, Intel Xeon).", "r²SCAN bands and permittivity of a strained layer in the DFT code, 2 runs (20 atoms): 172 to 218 s each on 16 vCPUs (Intel Xeon).", "r²SCAN, HSE06, dielectric-dependent hybrid and spin–orbit levels of a strained layer in the DFT code, 2 runs (20 atoms): 139 to 494 s each on 16 vCPUs (Intel Xeon).", "r²SCAN relaxation of the superlattice (120 atoms): 487 s on 16 vCPUs (AMD EPYC)."]}